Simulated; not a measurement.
{"formula": "C6H4Cl2N2NiO", "space_group": "P2/c", "property": "lattice thermal conductivity", "of": {"temperature_K": 300}, "method": {"name": "the phonons' Boltzmann equation with three-phonon, four-phonon and isotope scattering but none by spins, and wave-like tunnelling between branches, on forces from r²SCAN+rVV10", "program": "The DFT code, and phono3py 4.13, with our own scripts for the force constants, the four-phonon rates and the isotopes' scattering", "known_error": "In our test of r²SCAN+rVV10 near 300 K on 14 crystals of layers or chains, and none of molecules, it was typically a factor of 1.4 from the measured value, and mostly too high. None of those was a metal or a magnet, or held hydrogen. Our first tests had four-phonon rates from the quartic constants alone. With this record's method, on r²SCAN's or r²SCAN+rVV10's forces from the DFT code, 68 crystals' conductivities near 300 K lay a median of 12% above their measured values, and missed them by a factor of 1.3 on average. Most of those have no molecular ion."}, "notes": ["The conductivity is a mean over directions, for the perfect lattice as it is at 0 K, whether or not that survives to this temperature.", "The force constants were fitted to the forces in 70 randomly displaced supercells, with Born charges found by perturbation theory with PBEsol+U, on the crystal as relaxed in that, with a U of 6.2 eV on Ni.", "Across weak bonds the value is the least sure: in three layered crystals, other random supercells moved it by 11 to 24%, and the ratio of the best direction to the worst by up to 37%.", "The forces are those of the antiferromagnetic state that was calculated, at 0 K. Heat that the spins carry is left out, and so is their scattering of phonons. That scattering would lower the lattice's part, above all where the spins are disordered. In our test at 300 K, MnF₂, MnO and MnTe, and NiO and Fe₂O₃ with a U, came out at 0.7 to 1.4 times their measured conductivities, but Cr₂O₃ at 3.4 times.", "The strongest bonds set the cubic forces' share, which says little of a loosely held atom.", "The carriers' medians are weighted by the heat that each mode carries, and that of the free path needn't be the product of the other two. These medians follow whichever modes still carry the heat, so more scattering can raise them.", "The carriers' speed along a direction is only its part that way, and the figures that name no direction are of the mean.", "Branches are counted from the lowest at each wavevector.", "The phonons' mesh has 165 wavevectors, and a listed mode's share of the heat is that of all its equivalent wavevectors together. The modes nearest Γ also stand for the longer waves that the mesh misses, so their shares, and those of the lowest frequencies, depend on the mesh.", "Tunnelling between branches is in the conductivity, and is left out of the shares of the heat and of the medians.", "Hydrogen's zero-point motion is large, and its effect on the force constants is left out. In our test, r²SCAN gave LiH 1.5 times its measured conductivity, and NaH 3 times a pressed pellet's.", "An element's sites are numbered in the order in which the structure lists them.", "The heat capacity and the diffusivity too are the vibrations' alone.", "Wavevectors q are in the reciprocal axes of the conventional cell.", "The remaining notes are on the crystal's structure and ground state.", "Without a U, the gap in r²SCAN+rVV10 of a compound with moments on an open d shell can be several times too narrow.", "r²SCAN+rVV10 can choose the wrong magnetic order, or give one to a crystal that really has none."], "caution": "Some of these results are doubtful; see the notes after them.", "values": {"conductivity_W_per_m_K": 2.3, "conductivity_by_axis_W_per_m_K": {"a": 3.9, "b": 0.87, "c": 2.1}, "principal_conductivities_W_per_m_K": [0.87, 1.9, 4.0], "isotopically_pure_conductivity_W_per_m_K": 2.3, "conductivity_in_100_nm_grains_W_per_m_K": 1.9, "conductivity_by_axis_within_one_100_nm_grain_W_per_m_K": {"a": 3.4, "b": 0.7, "c": 1.8}, "frequency_below_which_heat_is_carried_in_100_nm_grains_cm-1": {"50%": 72, "90%": 180}, "percent_of_heat_by_the_lowest_three_branches_in_100_nm_grains": 44, "lattice_thermal_diffusivity_mm2_per_s": 1.3, "isochoric_heat_capacity_MJ_per_m3_K": 1.72, "heat_carriers": {"median_free_path_nm": 12, "median_speed_km_per_s": 2.1, "median_lifetime_ps": 5.2, "percent_of_heat_capacity_that_carries_half_the_heat": 2.3}, "heat_carriers_along_the_best_direction": {"median_speed_km_per_s": 1.9, "median_lifetime_ps": 5.0, "percent_of_heat_capacity_that_carries_half_the_heat": 1.9}, "heat_carriers_along_the_worst_direction": {"median_speed_km_per_s": 1.5, "median_lifetime_ps": 12, "percent_of_heat_capacity_that_carries_half_the_heat": 0.24}, "frequency_below_which_heat_is_carried_cm-1": {"50%": 63, "90%": 167}, "percent_of_heat_by_frequency_cm-1": {"0 to 25": 9, "25 to 50": 32, "50 to 75": 16, "75 to 100": 19, "100 to 125": 8, "125 to 150": 5, "150 to 175": 3, "175 to 200": 4, "200 to 225": 2, "over 225": 3}, "percent_of_heat_by_branch": {"1": 18, "2": 18, "3": 14, "4": 10, "5": 9, "6": 3, "7 to 96": 28}, "modes_that_carry_the_most_heat": [{"branch": 3, "at": "q = (1/11, 0, 0)", "equivalent_wavevectors": 2, "frequency_cm-1": 41, "speed_km_per_s": 4.6, "lifetime_ps": 14, "percent_of_heat": 3.7}, {"branch": 3, "at": "q = (1/11, 1/5, 0)", "equivalent_wavevectors": 4, "frequency_cm-1": 45, "speed_km_per_s": 3.9, "lifetime_ps": 8.2, "percent_of_heat": 2.6}, {"branch": 2, "at": "q = (1/11, 1/5, 0)", "equivalent_wavevectors": 4, "frequency_cm-1": 30, "speed_km_per_s": 2.6, "lifetime_ps": 17, "percent_of_heat": 2.4}, {"branch": 2, "at": "q = (1/11, 0, 0)", "equivalent_wavevectors": 2, "frequency_cm-1": 17, "speed_km_per_s": 2.0, "lifetime_ps": 43, "percent_of_heat": 2.2}, {"branch": 1, "at": "q = (1/11, 1/5, 0)", "equivalent_wavevectors": 4, "frequency_cm-1": 25, "speed_km_per_s": 2.7, "lifetime_ps": 14, "percent_of_heat": 2.1}, {"branch": 1, "at": "q = (0, 0, 1/3)", "equivalent_wavevectors": 2, "frequency_cm-1": 18, "speed_km_per_s": 1.8, "lifetime_ps": 40, "percent_of_heat": 2.0}, {"branch": 3, "at": "q = (0, 1/5, 0)", "equivalent_wavevectors": 2, "frequency_cm-1": 31, "speed_km_per_s": 3.7, "lifetime_ps": 12, "percent_of_heat": 1.7}, {"branch": 1, "at": "q = (0, 1/5, 1/3)", "equivalent_wavevectors": 4, "frequency_cm-1": 22, "speed_km_per_s": 1.9, "lifetime_ps": 18, "percent_of_heat": 1.5}], "heat_capacity_weighted_anharmonic_linewidth_percent_of_frequency": 1.3, "cubic_forces_at_classical_thermal_displacements_percent_of_harmonic": 11, "four_phonon_percent_of_heat_carrying_phonons_scattering": 12, "tunnelling_percent_of_conductivity": 6}, "structure": {"cell": {"a": 3.496, "b": 8.856, "c": 11.833, "beta": 95.26}, "sites": [["Ni", "2a", 0, 0, 0], ["C", "4g", 0.0283, 0.249, 0.1908], ["C", "4g", 0.0378, 0.4847, 0.6917], ["C", "4g", 0.0674, 0.3854, 0.131], ["O", "2e", 0, 0.02, 0.25], ["N", "4g", 0.0391, 0.1066, 0.157], ["H", "4g", 0.072, 0.3763, 0.6514], ["H", "4g", 0.1258, 0.3835, 0.043], ["Cl", "4g", 0.4848, 0.1646, 0.9375]], "relaxed_in": "r²SCAN+rVV10", "starting_structure": "a measured one from the Crystallography Open Database"}, "ground_state": {"method": "r²SCAN+rVV10", "program": "dft", "energy_above_hull_meV_per_atom": 385, "magnetic_order": "antiferromagnetic"}, "notes_on_the_results": {"notes": ["The isotopes' scattering is by Tamura's formula, with each atom's density of modes from our own sum over 10,416 wavevectors, in place of phono3py's widths.", "The four-phonon rates are our own sum of the golden rule. Beside the quartic constants, their amplitude has the cubic ones in second order, which cancel much of the quartic term where stiff bonds swing.", "Resonances, which the three-phonon rates already count, are subtracted from the four-phonon ones, and a rate that then falls below zero is set to zero.", "The direction of the lowest principal value lies along b.", "The conductivity along c may not be converged, since the mesh of phonons has no more wavevectors along c than the coarser one that checks it.", "The value along b is rough, since in the relaxation-time approximation it changes by 25% between a coarser mesh of phonons and this one.", "The conductivity would be 15% higher without four-phonon scattering, and 6% lower in the relaxation-time approximation.", "Our own correction for the longest sound waves, which phono3py's mesh samples poorly, gives 12% of the conductivity.", "The grains' walls are taken to scatter every phonon. The conductivity in grains includes 0.14 W/(m K) of tunnelling, which was calculated again with the walls' scattering added to the modes' widths. The values by axis within one grain include tunnelling.", "Tunnelling isn't calculated again for the mean values without four-phonon scattering and with one isotope of each element, but is held at 0.14 W/(m K).", "By the fitted force constants, the lowest optical mode at Γ is 41 cm⁻¹, moving the atoms mostly along a, with 36% of its kinetic energy on Cl, 33% on Ni and 19% on C (13% on C3); and the lowest mode of the waves that double the cell, at q = (0, 1/2, 0), is 18 cm⁻¹, moving the atoms mostly along a, with 34% of its kinetic energy on Cl, 29% on Ni, 14% on N and 13% on O. Under 40 cm⁻¹ the fit can be off by tens of cm⁻¹, and can hide a weak instability. A mode can be low because its atoms are heavy, so these shares needn't show which atom is held most loosely.", "In its harmonic spectrum, by frozen waves, a mode at Γ or on the zone's boundary is too soft, beside the calculation's noise, to be sure of its frequency or that it's real."]}, "run_times": {"this_property": ["Drawing of randomly displaced supercells: 5 s on 4 vCPUs (AMD EPYC).", "r²SCAN+rVV10 single point, 74 runs (spin-polarised): from 21 s (96 atoms, 2×2×2 k-mesh) to 1.7 min (160 atoms, 12 k-points) on 16 vCPUs (AMD EPYC), summing to 50 min.", "PBEsol+U single point (32 atoms, 36 k-points, spin-polarised): 11 s on 16 vCPUs (AMD EPYC).", "PBEsol+U relaxation, 2 runs (32 atoms, spin-polarised): 27 s (96 k-points, 2 steps) and 34 s (36 k-points, 13 steps) on 16 vCPUs (AMD EPYC).", "PBEsol+U single point with band energies, 2 runs (32 atoms, 96 k-points, spin-polarised): 26 s (bands at 51 k-points) and 35 s (bands at 106 k-points) on 16 vCPUs (AMD EPYC).", "PBEsol+U DFPT permittivity and Born charges with their ground state (32 atoms, 48 k-points, further k-points of its own for the field's response, spin-polarised): 1.9 min on 16 vCPUs (AMD EPYC).", "phono3py and our own script, phonon Boltzmann transport with three-phonon scattering and randomly sampled four-phonon processes, after a fit of force constants to given forces (32 atoms, 165 three-phonon q-points): 44 min on 16 vCPUs (AMD EPYC).", "Together these used 26 vCPU-hours."]}}